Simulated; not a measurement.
{"series": "Exchange of hydroxide, oxide or water for HF, to give Si(IV) with 3 × fluoride, at a net charge of q", "what_changes": "the net charge q, by protons", "about": "These values are gathered from the members' own records, and the series may have further members that aren't given here. A pair of members is compared in the methods that have both. The methods disagree on it if two put it in opposite orders, each by more than any stated margin, and it's otherwise too close to tell if one is within that margin. Signs are counted likewise. A percentage is null where the mean size is within the margin. Agreement between methods doesn't show that they're right.", "quantities": [{"quantity": "log₁₀ K of exchange, with 12 outer waters", "methods_and_checks": ["Single points in def2-TZVPD and SMD water, with any CCSD(T) in a local approximation (DLPNO) and near its basis limit, on B3LYP-D4's structures and vibrations of the lowest forms that a learned potential proposed, at 25 °C. Any CCSD(T) has ωB97M-V's outer waters. All methods share their arrangements, which scatter by about 6 kJ/mol a solute, so small differences between members may be chance. We found too few measured constants of this sort to check it. As a rough guide, this is the check of our binding constants. Against 553 binding constants that were measured, or follow from measured constants, ωB97M-V's values with 12 outer waters were 2.5 powers of ten off on average (50% of their mean size), with a mean error of +1.8."], "members": [{"member": "q = 0", "note": "[SiF₂(OH)₂(H₂O)] + HF ⇌ [SiF₃(OH)(H₂O)₂].", "ωB97M-V": 4.1, "PBE0-D3(BJ)": 1.6, "r²SCAN-D4": 2.3}, {"member": "q = −1", "note": "[SiF₂(OH)₃]⁻ + HF ⇌ [SiF₃(OH)₂]⁻ + H₂O.", "ωB97M-V": 5.5, "PBE0-D3(BJ)": 4.5, "r²SCAN-D4": 3.9, "CCSD(T)": 5.6}, {"member": "q = −2", "note": "[SiO₂F₂]²⁻ + HF + H₂O ⇌ [SiF₃(OH)₃]²⁻.", "ωB97M-V": 4.6, "PBE0-D3(BJ)": -0.2, "r²SCAN-D4": 1.7, "CCSD(T)": 3.0}], "agreement": {"margin": 0.5, "all methods": {"on_each_member's_sign": {"agree": 2, "disagree": 0, "too_close_to_tell": 1}, "on_each_pair's_order": {"agree": 2, "disagree": 0, "too_close_to_tell": 1}}, "PBE0-D3(BJ) against ωB97M-V": {"on_each_member's_sign": {"agree": 2, "disagree": 0, "too_close_to_tell": 1}, "on_each_pair's_order": {"agree": 2, "disagree": 0, "too_close_to_tell": 1}, "mean_difference": -2.77, "mean_absolute_difference_as_percent_of_the_mean_size": 58.5, "mean_absolute_difference_in_changes_between_members_as_percent_of_their_mean_size": 271.4}, "r²SCAN-D4 against ωB97M-V": {"on_each_member's_sign": {"agree": 3, "disagree": 0}, "on_each_pair's_order": {"agree": 2, "disagree": 0, "too_close_to_tell": 1}, "mean_difference": -2.1, "mean_absolute_difference_as_percent_of_the_mean_size": 44.4, "mean_absolute_difference_in_changes_between_members_as_percent_of_their_mean_size": 92.9}, "CCSD(T) against ωB97M-V": {"on_each_member's_sign": {"agree": 2, "disagree": 0}, "on_each_pair's_order": {"agree": 1, "disagree": 0}, "mean_difference": -0.75, "mean_absolute_difference_as_percent_of_the_mean_size": 16.8, "mean_absolute_difference_in_changes_between_members_as_percent_of_their_mean_size": 188.9}}}, {"quantity": "log₁₀ K of exchange, with no outer waters", "methods_and_checks": ["Single points in def2-TZVPD and SMD water, with any CCSD(T) in a local approximation (DLPNO) and near its basis limit, on B3LYP-D4's structures and vibrations of the lowest forms that a learned potential proposed, at 25 °C. Each species' form was chosen by ωB97M-V, allowing for outer waters, and so needn't be its lowest without them, or in another method. We found too few measured constants of this sort to check it. As a rough guide, this is the check of our binding constants. Against 553 binding constants that were measured, or follow from measured constants, ωB97M-V's values with no outer waters were 9.3 powers of ten off on average (185% of their mean size), with a mean error of +9.3."], "members": [{"member": "q = 0", "note": "[SiF₂(OH)₂] + HF ⇌ [SiF₃(OH)(H₂O)].", "ωB97M-V": 1.3, "PBE0-D3(BJ)": 0.6, "r²SCAN-D4": 2.0, "LC-ωPBE-D3(BJ)": 0.5, "CCSD(T)": 0.7}, {"member": "q = −1", "note": "[SiF₂(OH)₃]⁻ + HF ⇌ [SiF₃(OH)₂]⁻ + H₂O.", "ωB97M-V": 7.9, "PBE0-D3(BJ)": 7.8, "r²SCAN-D4": 8.3, "LC-ωPBE-D3(BJ)": 7.8, "CCSD(T)": 8.0}, {"member": "q = −2", "note": "[SiO₂F₂]²⁻ + HF + H₂O ⇌ [SiF₃(OH)₃]²⁻.", "ωB97M-V": 11.5, "PBE0-D3(BJ)": 9.9, "r²SCAN-D4": 12.2, "LC-ωPBE-D3(BJ)": 10.9, "CCSD(T)": 9.9}], "agreement": {"margin": 0.5, "all methods": {"on_each_member's_sign": {"agree": 2, "disagree": 0, "too_close_to_tell": 1}, "on_each_pair's_order": {"agree": 3, "disagree": 0}}, "PBE0-D3(BJ) against ωB97M-V": {"on_each_member's_sign": {"agree": 3, "disagree": 0}, "on_each_pair's_order": {"agree": 3, "disagree": 0}, "mean_difference": -0.8, "mean_absolute_difference_as_percent_of_the_mean_size": 11.6, "mean_absolute_difference_in_changes_between_members_as_percent_of_their_mean_size": 14.7}, "r²SCAN-D4 against ωB97M-V": {"on_each_member's_sign": {"agree": 3, "disagree": 0}, "on_each_pair's_order": {"agree": 3, "disagree": 0}, "mean_difference": 0.6, "mean_absolute_difference_as_percent_of_the_mean_size": 8.7, "mean_absolute_difference_in_changes_between_members_as_percent_of_their_mean_size": 2.9}, "LC-ωPBE-D3(BJ) against ωB97M-V": {"on_each_member's_sign": {"agree": 2, "disagree": 0, "too_close_to_tell": 1}, "on_each_pair's_order": {"agree": 3, "disagree": 0}, "mean_difference": -0.5, "mean_absolute_difference_as_percent_of_the_mean_size": 7.2, "mean_absolute_difference_in_changes_between_members_as_percent_of_their_mean_size": 6.9}, "CCSD(T) against ωB97M-V": {"on_each_member's_sign": {"agree": 3, "disagree": 0}, "on_each_pair's_order": {"agree": 3, "disagree": 0}, "mean_difference": -0.7, "mean_absolute_difference_as_percent_of_the_mean_size": 11.1, "mean_absolute_difference_in_changes_between_members_as_percent_of_their_mean_size": 16.7}}}, {"quantity": "the product's shortest bond from the centre to that ligand, in Å", "methods_and_checks": ["B3LYP-D4 in C-PCM water, with no outer waters. Each species' form was chosen by ωB97M-V, allowing for outer waters, and so needn't be its lowest without them, or in another method."], "members": [{"member": "q = 0", "note": "In [SiF₃(OH)(H₂O)].", "B3LYP-D4": 1.609}, {"member": "q = −1", "note": "In [SiF₃(OH)₂]⁻.", "B3LYP-D4": 1.648}, {"member": "q = −2", "note": "In [SiF₃(OH)₃]²⁻.", "B3LYP-D4": 1.741}]}]}